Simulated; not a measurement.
{"step": "SiHN(C(CH3)(NCH3))(CH3)* → Me-amd* + SiH*", "abbreviations": {"Me-amd": "N,N'-dimethylacetamidinate, C4H9N2"}, "face": "δ-Ni₂Si(100)", "about": "Part of a network of reactions for the thermal atomic layer deposition of Ni2Si on itself. The slab was cut from the crystal at rev-vdW-DF2's lattice (a = 5.016, b = 3.715, c = 7.040 Å), and is 6.9 Å thick, with its lowest 44% of atoms held and Ni outermost. In rev-vdW-DF2 it had the lowest surface energy, by only 1 to 3%, of 57 endings of 9 low-index faces that aren't polar, each in its smallest cell, at chemical potentials midway between those of the film's equilibria with its two neighbouring solids. In rev-vdW-DF2's tests of this slab with Cl, CO and an adatom, a finer k-mesh than the energies' moved an energy of adsorption by up to 0.007 eV (0.5%), a wider cell (where the site was the same) by 0.009 eV (0.7%), and more held layers by 0.07 eV (5.0%), where the percentages are of those energies' mean size. The film is taken to be this form of the crystal, though it may grow in another, or be amorphous.", "method": "Plane-wave PAW DFT in our DFT code. rev-vdW-DF2 made the structures and vibrations, from starts that learned potentials proposed, and r²SCAN+rVV10, optB88-vdW and RPBE are single points on those structures. optB88-vdW is close kin to rev-vdW-DF2, so their agreement shows little, and RPBE has no dispersion, so it binds large fragments too weakly. A star marks what is adsorbed. Each fragment is alone in its cell on a clean face, where a film that grows is crowded and rough. Energies are electronic, with no zero-point energy unless they say so. The slab is Ni48Si24, with its lowest 32 atoms held, in a cell of 1.05 nm² by 25 Å, with a dipole correction. Its k-mesh is 2×2 shifted for structures and 3×3 for energies, which are extrapolated from a Gaussian smearing of 0.2 eV. Each energy had a search for lower electronic states. rev-vdW-DF2's also tested for a magnet, and the other methods have spin only where it found one. Wavenumbers are with the slab held still, so by the reduced mass the stretch of a bond to one of its atoms is too low, by up to about half where that atom is much the lighter. Reactants and products are each at their lowest found, and apart, from runs that aren't among those timed here. Atoms count as bonded within 1.22 times the sum of their covalent radii plus 0.1 Å, and hollows of different stacking aren't told apart.", "search": "The learned potential PET-MAD began 18 scans and 40 guesses with the bonds half made, and refined the lowest, which it also tried at 24 other places. Another learned potential climbed from 32 copies of the lowest tops. DFT tried 1 of the lowest paths, and a lower one may exist. Moves between sites and conformers are taken to be faster than the step. One calculator jumped between all these structures, which is the likely cause of any warning on its trajectory's energy.", "known_errors": ["Against 15 barriers of small molecules on Ru, Rh, Ir and NiAl, derived from measurements (three are those of functionals that match molecular beams, one of them RPBE), the mean absolute error was 0.41 eV (46% of the mean size) in rev-vdW-DF2, 0.50 (55%) in r²SCAN+rVV10, 0.35 (39%) in optB88-vdW and 0.16 (18%) in RPBE. On average rev-vdW-DF2 put the 7 from the gas 0.56 eV (77%) too low, the 5 splittings on the surface 0.29 eV (31%) too low and the 3 recombinations 0.28 eV (22%) too high. In rev-vdW-DF2, 29 differences between them of over 0.2 eV (0.87 on average) were 58% off, and 86% had the right sign. So rev-vdW-DF2 missed our pass mark (0.2 eV and 25%, with differences under 50% off and 85% right in sign). RPBE met it. Trends between faces are barely tested. No measured case had a halogen, a precursor or a large ligand, or was on Mo or a silicide.", "A random 162 steps were searched again on PET-MAD alone, about three times as hard and from another seed. In rev-vdW-DF2 its top was over 0.1 eV lower (about 14% of a typical barrier) in 24, and that much higher in 11. Only 10 of the lower ones were converged saddles that lead to the products, and those were at most 0.5 eV lower.", "As a test of the program alone, VASP made r²SCAN+rVV10 single points on the same structures for 1099 steps of smaller fragments without spin. Its barriers differed from our DFT code's by a mean 0.004 eV (0.6% of their mean size), and by at most 0.03."], "outcome": "The top is a saddle that was converged on DFT's forces, with a negative curvature along its mode. DFT relaxations from its two sides gave the structures before and after it. Those could stop at 0.05 eV/Å, so either may be a shelf and no true minimum.", "top_above_the_reactants_eV": {"rev-vdW-DF2": 0.72, "r²SCAN+rVV10": 0.86, "optB88-vdW": 0.65, "RPBE": 0.72, "range": "0.21 eV, 28% of their mean size (0.21 eV without RPBE)"}, "reaction_energy_eV": {"rev-vdW-DF2": 0.26, "r²SCAN+rVV10": 0.32, "optB88-vdW": 0.18, "RPBE": 0.2, "range": "0.14 eV, 58% of their mean size (0.14 eV without RPBE)", "signs": "agree"}, "rates": {"about": "By transition-state theory, at kT/h over the highest in free energy of the top and the two sides, with no tunnelling, diffusion or count of equivalent paths. Where two fragments meet, a constant is per site, and is to be multiplied by both coverages. The adsorbate's atoms vibrate harmonically on a rigid slab, with imaginary modes and those under 50 cm⁻¹ raised to that, which understates the entropy of what is loosely bound.", "°C": [200, 300, 400], "forward": {"rev-vdW-DF2_zero_point_change_to_the_top_eV": -0.03, "rev-vdW-DF2_prefactor_over_the_top_at_300_°C_per_s": "4.7e+12", "log10_rate_constant_per_s": {"rev-vdW-DF2": [5.2, 6.5, 7.5], "r²SCAN+rVV10": [3.7, 5.3, 6.5], "optB88-vdW": [6.0, 7.2, 8.0], "RPBE": [5.2, 6.5, 7.5], "range": [2.3, 1.9, 1.5], "range_without_RPBE": [2.3, 1.9, 1.5]}}, "backward": {"rev-vdW-DF2_zero_point_change_to_the_top_eV": -0.02, "rev-vdW-DF2_prefactor_over_the_top_at_300_°C_per_s": "3.4e+12", "log10_rate_constant_per_s": {"rev-vdW-DF2": [7.8, 8.6, 9.2], "r²SCAN+rVV10": [6.9, 7.9, 8.6], "optB88-vdW": [7.7, 8.6, 9.2], "RPBE": [7.2, 8.1, 8.8], "range": [0.9, 0.7, 0.6], "range_without_RPBE": [0.9, 0.7, 0.6]}}}, "in_rev-vdW-DF2": {"apart": {"SiHN(C(CH3)(NCH3))(CH3)*": "N to 1 Ni; Si to 3 Ni and 1 Si; H to 1 Ni", "Me-amd*": "N to 1 Ni; N to 1 Si", "SiH*": "Si to 4 Ni and 3 Si"}, "along_the_path": {"before": {"eV_against_the_top_on_the_structures_mesh": -0.51, "parting_N11–Si16_Å": 1.91, "bonded": "N to 1 Ni (×2); Si to 3 Ni and 1 Si"}, "top": {"eV_against_the_top_on_the_structures_mesh": 0.0, "parting_N11–Si16_Å": 2.76, "bonded": "N to 1 Ni (×2); Si to 3 Ni and 1 Si"}, "after": {"eV_against_the_top_on_the_structures_mesh": -0.34, "parting_N11–Si16_Å": 4.4, "bonded": "N to 1 Ni (×2); Si to 4 Ni and 3 Si"}}, "at_the_top": {"bonds_to_the_slab_Å": {"N5–Ni(s)": [1.91], "N11–Ni(s)": [1.99], "Si16–Ni(s)": [2.23, 2.23, 2.67], "Si16–Si(s)": [2.47]}, "own_bonds_Å": {"C1–N5": 1.47, "N5–C6": 1.32, "C6–C7": 1.51, "C6–N11": 1.36, "N11–C12": 1.47, "Si16–H17": 1.51}, "bader_charge_e": 0.04, "bader_charges_e": {"C1": 0.32, "N5": -1.1, "C6": 1.0, "C7": 0.01, "N11": -1.08, "C12": 0.32, "Si16": 1.07}, "work_function_eV": {"clean": 4.95, "with_it": 3.92}, "d_band_centre_of_the_bonded_atoms_when_clean_eV": -1.52, "largest_move_of_a_slab_atom_Å": 0.51, "wavenumbers_cm-1": "142i 43 75 93 104 119 186 200 227 235 270 285 287 321 361 441 460 510 514 557 621 808 961 1001 1017 1070 1084 1101 1118 1135 1321 1350 1378 1400 1412 1428 1434 1449 1453 1465 1494 2045 2893 2895 2947 2950 2958 2999 3014 3030 3064", "structure_Å": "C1 0.00 0.00 2.65; H2 0.22 0.56 3.58; H3 -0.56 -0.92 2.91; H4 -0.66 0.62 2.03; N5 1.22 -0.31 1.89; C6 2.24 -0.86 2.52; C7 2.13 -1.17 4.00; H8 2.75 -2.03 4.27; H9 1.10 -1.38 4.28; H10 2.47 -0.31 4.61; N11 3.41 -1.14 1.88; C12 4.55 -1.52 2.72; H13 5.47 -1.42 2.13; H14 4.50 -2.57 3.06; H15 4.66 -0.87 3.61; Si16 4.37 1.14 0.64; H17 4.90 1.59 1.98; Ni(s) 1.11 0.24 0.06; Ni(s) 3.59 -2.00 0.09; Ni(s) 4.83 1.75 -1.92; Si(s) 3.14 -0.05 -1.14; Ni(s) 5.44 -0.31 -0.68; Ni(s) 2.79 2.17 -0.54"}}, "run_times": ["a search for a fragment's poses with the learned potential PET-MAD (89 atoms): 825 s on 16 vCPUs (Intel Xeon).", "a search for a step's saddles with the learned potential PET-MAD (89 atoms): 1,392 s on 16 vCPUs (Intel Xeon).", "rev-vdW-DF2 search for a saddle and its ends in our DFT code, with the learned potential PET-MAD choosing the steps (89 atoms): 671 s on 16 vCPUs (Intel Xeon).", "rev-vdW-DF2 relaxation of a slab in our DFT code (72 atoms): 23 s on 16 vCPUs (AMD EPYC).", "rev-vdW-DF2 single point on a slab in our DFT code, with a search for lower electronic states, 3 runs (72 to 89 atoms): 17 to 438 s each on 16 vCPUs (AMD EPYC).", "r²SCAN+rVV10 single point on a slab in our DFT code, with a search for lower electronic states, 2 runs (72 to 89 atoms): 100 to 171 s each on 16 vCPUs (AMD EPYC).", "optB88-vdW single point on a slab in our DFT code, with a search for lower electronic states, 2 runs (72 to 89 atoms): 37 to 74 s each on 16 vCPUs (AMD EPYC).", "RPBE single point on a slab in our DFT code, with a search for lower electronic states, 2 runs (72 to 89 atoms): 30 to 35 s each on 16 vCPUs (AMD EPYC).", "searches for saddles and their ends with a learned potential, and not DFT (89 atoms): 10 s on one shared H100.", "rev-vdW-DF2 force constants of an adsorbate by finite differences in our DFT code, 3 runs (89 atoms): 392 to 617 s each on 16 vCPUs (AMD EPYC, Intel Xeon)."]}